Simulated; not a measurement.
{"title": "A matched pair for the selective deposition of Ru: Ru(EtCp)₂, with AcOH as the inhibitor, on Ru(0001) and on Si₃N₄", "precursor": "Ru(EtCp)₂ [bis(ethylcyclopentadienyl)ruthenium]", "inhibitor": "AcOH [acetic acid]", "co-reactant": "H₂ [hydrogen]", "series": ["Selective deposition: each precursor, after AcOH [acetic acid], on two surfaces. The first is bare Ru(0001), and the second is amorphous Si₃N₄ with 4.3 NH₂ and 4.3 NH per nm²", "Selective deposition: Ru(EtCp)₂ [bis(ethylcyclopentadienyl)ruthenium], after each inhibitor, on two surfaces. The first is bare Ru(0001), and the second is amorphous Si₃N₄ with 4.3 NH₂ and 4.3 NH per nm²", "Selective deposition: Ru(EtCp)₂ [bis(ethylcyclopentadienyl)ruthenium], after AcOH [acetic acid], on two surfaces. The first is bare Ru(0001), and the second is each member in turn"], "method": "Plane-wave PAW DFT, on periodic slabs. Learned potentials quenched any glass and proposed the poses and paths, and r²SCAN+rVV10 refined the lowest, so it gives the structures, bond lengths and charges. The other functionals' energies are single points on those structures, with hybrids only where the slab has a gap. A lower pose or path may exist, and only a few sorts of first reaction were searched. On a layer those were up to three sorts at what is left of the surface, and one attack on the inhibitor.", "known_errors": "Such calculations failed our test of whether they predict a measured selectivity. A kinetic rule, which we fixed beforehand, turned their energies into a call of growth on one surface, on the other, or with no selectivity. It was right for 22 of 50 published cases (44%), where always saying “no selectivity” is right for 25. Of the 25 selective cases it got 6 and had 3 backwards, and it called 9 of the other 25 selective. Where all the functionals agreed it was right for 19 of 38. On 24 further cases it got 11, as does that same guess. This tests the slabs, the energies and that rule together, and says nothing of any one energy's accuracy. The simpler comparisons of rates that are given here weren't tested themselves, and neither they nor the methods' agreement should be read as a forecast of whether or where a film grows. Each surface is one small, ideal patch, which is taken to stay as it is. A rate is that of the most reactive site that was found, however scarce, so a face with few such sites can seem as reactive as one with many. Steps, grain boundaries, dirt, later reactions, the precursor's decomposition in the gas and the growth of nuclei are left out, so a ratio of first steps' rates isn't a film's selectivity. This method's transition states missed our check against measurements: r²SCAN+rVV10 put 18 of 19, mostly of small molecules on silicon and metals, lower against the gas than experiments do, and was off by 0.38 eV on average (76% of their mean size, or 3.7 decades in a rate at 250 °C), and rev-vdW-DF2 by 0.30 eV (59%). A second check judged r²SCAN+rVV10's mean errors by pass marks that we fixed beforehand. Its measurements are mostly of small molecules, and its desorptions mostly of weakly bound ones, near 200 K. The 55 free-energy barriers to desorption from metals were 22% off, mostly too high, which passes, but is no better than guessing one value for all (rev-vdW-DF2 was 30% off, mostly too low, and misses). Without Au and Ag r²SCAN+rVV10's error is 32%, which would miss. The 31 on bare oxides and graphite were 18% off, which passes (rev-vdW-DF2 was 29% off, and misses). The 20 prefactors of desorption were 1.5 decades off, mostly too high, which only just passes, but is no better than guessing one value for all. The 16 free-energy barriers to a first reaction on metals were 26% off, mostly too low, which misses (rev-vdW-DF2 was 26% off, mostly too low, and misses). The 14 free-energy barriers to a layer's decomposition on metals were 51% off, mostly too high, which misses, and is no better than guessing one value for all (rev-vdW-DF2 was 50% off, and misses). The worst was four times too high, in a perfect layer that left its fragments no free site, and 3 more layers gave no value. The 10 chances that a precursor reacts at a collision were 4.2 decades off, too high in 8, which misses, and is no better than guessing one value for all (rev-vdW-DF2 was 4.0 decades off, too high in 8, and misses). About half of those references are our estimates from the dose that saturates a face, whereas the calculation is for its best site. The 12 chances that H₂ or CH₄ reacts at a collision with a metal were 1.6 decades off, too high in 12, which passes (rev-vdW-DF2 was 1.0 decades off, too high in 10, and passes). The 43 full layers' densities were 27% off, which misses. On metals the outcome was right for 42 of 43 molecules that react on heating, and 18 of 27 that leave whole, which misses. Another 5 of its slowest cases hadn't ended. No rate was checked for a precursor of Mo, Ru or Hf, on a native oxide, or for any precursor on a layer. The Si₃N₄ slab isn't in its lowest form. The values here count from the slab as it was prepared, unless they say otherwise.", "definitions": "Energies are electronic ones, in eV, with no zero-point term. A binding energy, a top and a reaction energy count from the surface and the molecule apart, and are negative where they lie lower. A reaction's top is its highest saddle, or what stands in for one, and its products may lie higher still. Its barrier is that top above the whole molecule's bound state, as it's given. No barrier was searched between that state and the gas or a path's start, so the desorption barrier is taken as the binding's size. A reaction's values are those of the site where its path was followed, and its product may lie lower at another. A table of the fastest reaction's rates takes each method's own fastest at each temperature. But on a layer each reaction's way in from the gas was followed too, and gives the top where it's the harder step. A layer's loss counts from the intact layer, with any co-reactant apart. It's that of one of the better-held molecules, so a weaker one may go sooner, and the last ones later. A method that has no value for it is given r²SCAN+rVV10's in the fates. Those and the uptakes are a freshly dosed layer's, before any co-reactant. A star marks what is bound to the surface, and ·H a molecule or ligand that has taken up a hydrogen.", "rates": {"about": "Rates are by transition-state theory, from each named method's energies on r²SCAN+rVV10's structures, with a value for each temperature. The spread is the range of the methods' logarithms. rev-vdW-DF2 and optB88-vdW are close kin, so their agreement shows little. Gases are ideal, with their translation, rigid rotation, symmetry number and spin. Calculated vibrations are r²SCAN+rVV10's harmonic ones, of the whole molecule and of the surface's light atoms that it engages. A small imaginary one counts as real, and any under 50 cm⁻¹ is raised to that. Estimated vibrations come from a rule of ours, which turns a gas's rigid motions into soft vibrations and is fitted to calculated ones, so their prefactors are only typical ones. On 919 calculated states, most of them outside that fit, it misses the free energy's thermal part by 12% on average (about 13-fold in a rate at 280 °C), and by far more with bulky ligands, so it's shifted to match a like calculated state where there is one. For a bulky precursor that is bonded or reacting on an insulator's layer, that shift instead comes from fits of ours to how tightly its structure is held, made on about 4,000 calculated states. With each face left out in turn, they miss those states' thermal part by 5% on average (about threefold in a rate at 250 °C). They're less sure in the most crowded states, and at a top that is no saddle. On a conductor's layer the same fits are used, and are less sure, since they were made on insulators. They're corrected there by half of their mean miss on the clean face, for that precursor or else for others. Every site is taken to cover 0.2 nm², to match the calculated one, to ignore its neighbours and to trap each molecule that strikes it while it's empty. Desorption follows from that by detailed balance. “At once” marks a constant over kT/h, about 10¹³ s⁻¹, where this theory fails and no spread is given. A reaction's rate is how fast an unreacted site is converted for good, if that were its only reaction. A product can fall back until its by-product leaves, or until a further step uses it up, which is assumed to take a second. Only the time that a site spends unreacted is counted, so a rate can exceed that step's. A layer's group that leaves as a molecule counts as lost only once it's in the gas. An H atom that splits off an arriving molecule on a metal is assumed not to return. The rate includes the wait for a molecule, so it can't exceed the collisions, and methods that all reach that limit may still differ on the barrier. Tunnelling, other conformers and a weakly bound molecule's free gliding are left out, so the spread isn't the whole error. These are single steps on an ideal face, and not rates of growth.", "celsius": [150, 250, 350], "pressures_Pa": {"precursor": 10, "inhibitor": 100, "co-reactant": 100}}, "surfaces": {"Ru(0001)": {"is": "bare Ru(0001)", "work_function_eV": {"r²SCAN+rVV10": 5.15}}, "Si₃N₄": {"is": "amorphous Si₃N₄ with 4.3 NH₂ and 4.3 NH per nm²", "note": "This is one patch of 1.2 nm² of one glass, whose sites differ from each other and from other patches'. Its top has tetrahedra that share an edge, which may be unusually reactive.", "slab's_band_edges_from_the_vacuum_eV": {"r²SCAN+rVV10": {"highest_filled": -4.53, "lowest_empty": -0.76}, "HSE06-D3(BJ)": {"highest_filled": -5.15, "lowest_empty": -0.75}}}}, "precursor_on_the_clean_surfaces": {"Ru(0001)": {"cell": "1.01 nm², 64 atoms before the gas, 3×3 k-points and 510 eV", "doubts": ["Some of these results are doubtful; see the notes after them."], "whole_molecule": {"held_by": "3 bonds between its Ru and the face's Ru and 5 bonds between its C and the face's Ru", "shortest_distances_Å": {"its Ru to the face's Ru": 2.56, "its C to the face's Ru": 2.14}, "its_most_stretched_bond": "Ru–C, by 114%", "bader_charge_of_the_bound_molecule_e": -0.38, "binding_energy_eV": {"r²SCAN+rVV10": -3.15, "rev-vdW-DF2": -2.7, "optB88-vdW": -2.62, "spread": "0.53 eV (17%)"}, "vibrations": "calculated", "desorption": {"log10_prefactor_per_second_at_250_C": 18.1, "log10_rate_constant_per_second": {"r²SCAN+rVV10": [-20.3, -13.0, -8.0], "rev-vdW-DF2": [-15.0, -8.6, -4.3], "optB88-vdW": [-14.0, -7.9, -3.7], "spread": [6.3, 5.1, 4.3]}}}, "fastest_reaction_by_r²SCAN+rVV10_at_250_C": {"equation": "Ru(EtCp)₂ → C₁₄H₁₇Ru* + H*, by C–H scission", "doubts": ["Its top is the highest structure on the lowest way through all that DFT's search calculated, and may be no true saddle.", "Some of these results are doubtful; see the notes after them."], "sort": "scission of one of its C–H bonds", "lengths_at_its_top_Å": {"C–H, parting": 1.44}, "bader_charge_of_the_gas's_atoms_at_its_end_e": -0.59, "reaction_energy_eV": {"r²SCAN+rVV10": -3.94, "rev-vdW-DF2": -3.44, "optB88-vdW": -3.31, "spread": "0.63 eV (16%)"}, "vibrations": "calculated", "log10_prefactor_per_second_at_250_C": 13.0, "notes_on_the_results": {"doubts": ["An approximate top stands in for its transition state, so its rate is rough.", "On its path the molecule comes near its periodic image, so the values include that contact."]}}, "other_reactions": [{"equation": "Ru(EtCp)₂ → Ru(EtCp)* + EtCp*", "no_result": "DFT followed it, but its top, its product or its rate was unsound, so its values are left out. As calculated it wasn't clearly faster than those that are given, though it might be."}], "notes_on_the_results": {"doubts": ["The bound molecule comes within 2.3 Å of its periodic image, so its energy includes that contact.", "The bound molecule has a bond far longer than in the gas (Ru–C, by 114%), so it's only loosely called whole. Its binding, and the barriers that count from it, are those of a molecule that has already opened or partly come apart."]}}, "Si₃N₄": {"cell": "1.16 nm², 105 atoms before the gas, 1×1 k-points and 510 eV", "doubts": ["Some of these results are doubtful; see the notes after them."], "whole_molecule": {"held_by": "no bond or hydrogen bond, going by distances", "shortest_distances_Å": {"its H to the face's Si": 2.65}, "bader_charge_of_the_bound_molecule_e": -0.01, "binding_energy_eV": {"r²SCAN+rVV10": -0.91, "rev-vdW-DF2": -0.8, "optB88-vdW": -1.08, "HSE06-D3(BJ)": -1.05, "ωB97M-V": -1.04, "spread": "0.28 eV (31%)"}, "vibrations": "calculated", "desorption": {"log10_prefactor_per_second_at_250_C": 17.6, "log10_rate_constant_per_second": {"r²SCAN+rVV10": [8.0, 9.8, 11.0], "rev-vdW-DF2": [9.3, 10.9, 12.0], "optB88-vdW": [6.0, 8.2, 9.7], "HSE06-D3(BJ)": [6.3, 8.5, 9.9], "ωB97M-V": [6.5, 8.6, 10.0], "spread": [3.3, 2.7, 2.3]}}}, "fastest_reaction_by_r²SCAN+rVV10_at_250_C": {"equation": "N–H* + Ru(EtCp)₂ → N–Ru(EtCp)* + EtCpH", "doubts": ["Some of these results are doubtful; see the notes after them."], "sort": "exchange of its EtCp with the face's N–H", "lengths_at_its_top_Å": {"N–H, parting": 1.43, "H–C, forming": 1.29, "Ru–N, forming": 2.11}, "reaction_energy_with_the_by_product_in_the_gas_eV": {"r²SCAN+rVV10": 1.74, "rev-vdW-DF2": 1.67, "optB88-vdW": 1.47, "HSE06-D3(BJ)": 1.69, "ωB97M-V": 1.82, "spread": "0.35 eV (20%)"}, "desorption_barrier_of_the_by_product_eV": {"r²SCAN+rVV10": 0.66, "rev-vdW-DF2": 0.56, "optB88-vdW": 0.74, "HSE06-D3(BJ)": 0.54, "ωB97M-V": 0.48, "spread": "0.26 eV (39%)"}, "vibrations": "calculated", "log10_prefactor_per_second_at_250_C": 12.3, "notes_on_the_results": {"doubts": ["A stretch of its way has no located saddle, and a higher one may lie there.", "A path with a saddle 0.18 eV lower was passed over, for its poorer product or its other stages."]}}, "notes_on_the_results": {"doubts": ["The bound molecule comes within 2.7 Å of its periodic image, so its energy includes that contact."]}}}, "inhibitor_on_the_clean_surfaces": {"Ru(0001)": {"cell": "1.01 nm², 64 atoms before the gas, 3×3 k-points and 540 eV", "whole_molecule": {"held_by": "1 bond between its O and the face's Ru", "shortest_distances_Å": {"its O to the face's Ru": 2.15}, "its_most_stretched_bond": "O–H, by 4%", "bader_charge_of_the_bound_molecule_e": -0.04, "binding_energy_eV": {"r²SCAN+rVV10": -1.11, "rev-vdW-DF2": -0.92, "optB88-vdW": -0.95, "spread": "0.19 eV (17%)"}, "vibrations": "calculated", "desorption": {"log10_prefactor_per_second_at_250_C": 16.7, "log10_rate_constant_per_second": {"r²SCAN+rVV10": [4.2, 6.6, 8.2], "rev-vdW-DF2": [6.4, 8.4, 9.7], "optB88-vdW": [6.1, 8.1, 9.5], "spread": [2.2, 1.8, 1.5]}}}, "fastest_reaction_by_r²SCAN+rVV10_at_250_C": {"equation": "AcOH → OAc* + H*, by O–H scission", "doubts": ["Some of these results are doubtful; see the notes after them."], "sort": "scission of its O–H bond", "lengths_at_its_top_Å": {"O–H, parting": 1.25}, "bader_charge_of_the_gas's_atoms_at_its_end_e": -0.89, "vibrations": "calculated and estimated", "log10_prefactor_per_second_at_250_C": 12.8, "notes_on_the_results": {"doubts": ["Its reaction energy is that of a lower form of the product, to which no way was calculated."]}}, "other_reactions": [{"equation": "AcOH → C₂H₃O₂* + H*, by C–H scission", "doubts": ["Some of these results are doubtful; see the notes after them."], "notes_on_the_results": {"doubts": ["Its reaction energy is that of a lower form of the product, to which no way was calculated."]}}]}, "Si₃N₄": {"cell": "1.16 nm², 105 atoms before the gas, 1×1 k-points and 540 eV", "whole_molecule": {"held_by": "1 hydrogen bond between its H and the face's N and 2 hydrogen bonds between its O and the face's H", "shortest_distances_Å": {"its H to the face's N": 1.56, "its O to the face's H": 1.89}, "its_most_stretched_bond": "O–H, by 8%", "bader_charge_of_the_bound_molecule_e": -0.1, "binding_energy_eV": {"r²SCAN+rVV10": -1.02, "rev-vdW-DF2": -0.93, "optB88-vdW": -1.04, "HSE06-D3(BJ)": -1.05, "ωB97M-V": -0.95, "spread": "0.12 eV (12%)"}, "vibrations": "calculated", "desorption": {"log10_prefactor_per_second_at_250_C": 18.2, "log10_rate_constant_per_second": {"r²SCAN+rVV10": [6.9, 9.0, 10.5], "rev-vdW-DF2": [7.9, 9.9, 11.2], "optB88-vdW": [6.6, 8.9, 10.3], "HSE06-D3(BJ)": [6.5, 8.8, 10.3], "ωB97M-V": [7.8, 9.8, 11.1], "spread": [1.4, 1.1, 0.9]}}}, "fastest_reaction_by_r²SCAN+rVV10_at_250_C": {"equation": "NH₂* + AcOH → OAc* + NH₃", "doubts": ["Some of these results are doubtful; see the notes after them."], "sort": "condensation of its O–H with the face's N–H group", "lengths_at_its_top_Å": {"O–H, parting": 1.55, "H–N, forming": 1.07, "Si–O, forming": 2.17}, "reaction_energy_with_the_by_product_in_the_gas_eV": {"r²SCAN+rVV10": -0.68, "rev-vdW-DF2": -0.58, "optB88-vdW": -0.68, "HSE06-D3(BJ)": -0.63, "ωB97M-V": -0.69, "spread": "0.11 eV (16%)"}, "desorption_barrier_of_the_by_product_eV": {"r²SCAN+rVV10": 0.33, "rev-vdW-DF2": 0.28, "optB88-vdW": 0.34, "HSE06-D3(BJ)": 0.29, "ωB97M-V": 0.34, "spread": "0.06 eV (18%)"}, "vibrations": "calculated and estimated", "log10_prefactor_per_second_at_250_C": 13.3, "notes_on_the_results": {"doubts": ["Its top has no imaginary vibration among the atoms that were moved, so it's very flat, or needs more of the face to move."]}}, "other_reactions": [{"equation": "AcOH → OAc* + H*, by O–H scission, opening one of the face's Si–N bonds", "notes_on_the_results": {"doubts": ["At 250 °C its product mostly falls back."]}}]}}, "inhibitor_layers": {"Ru(0001)": {"form": "a layer of C₂H₃O₂ from AcOH, held by O–Ru bonds (AcOH → C₂H₃O₂* + ½ H₂)", "molecules_in_the_cell": 12, "molecules_per_nm2": 7.6, "height_Å": 4.6, "bonds_to_the_face": {"O–Ru": {"for_each_molecule": 2.0, "mean_Å": 2.08}}, "share_of_the_face_hidden_from_above": 0.99, "widest_opening_from_above_Å": 0.4, "widest_opening_with_one_missing_Å": 2.1, "energy_of_adding_the_first_eV": {"r²SCAN+rVV10": -1.55, "rev-vdW-DF2": -1.35, "optB88-vdW": -1.44, "spread": "0.20 eV (13%)"}, "loss_by_heat": {"equation": "C₂H₃O₂* → C₂H₃O* + O*", "doubts": ["An acid's layer on a metal may also decompose by C–H scission, which wasn't searched, and so may go far sooner than this.", "Some of these results are doubtful; see the notes after them."], "reaction_energy_eV": {"r²SCAN+rVV10": 2.07, "rev-vdW-DF2": 2.01, "optB88-vdW": 2.04, "spread": "0.06 eV (3%)"}, "vibrations": "calculated and estimated", "log10_rate_of_crossing_its_top_per_molecule_per_second": {"r²SCAN+rVV10": [-19.1, -12.9, -8.7], "rev-vdW-DF2": [-18.3, -12.3, -8.2], "optB88-vdW": [-19.3, -13.0, -8.8], "spread": [1.0, 0.7, 0.6]}, "notes_on_the_results": {"doubts": ["By r²SCAN+rVV10 at 250 °C its product mostly falls back, so its rate of crossing is an upper limit on its decomposing by this path.", "In C₂H₃O₂* → C₂H₃O* + O* nothing was followed to the gas. Its products lie where the path ended, which may be far above their lowest places. So the molecule may decompose nearly as fast as it crosses that top."]}}, "loss_by_H₂": {"equation": "C₂H₃O₂* + H₂ → AcOH + H*", "doubts": ["Some of these results are doubtful; see the notes after them."], "reaction_energy_with_the_by_product_in_the_gas_eV": {"r²SCAN+rVV10": 1.78, "rev-vdW-DF2": 1.55, "optB88-vdW": 1.76, "spread": "0.23 eV (13%)"}, "vibrations": "calculated", "notes_on_the_results": {"doubts": ["This is of H₂'s binding. The face has rearranged under the bound molecule, in that 1 of its Ru–O bonds parted. The binding includes that, and no barrier to it was searched for."]}}}, "Si₃N₄": {"form": "a layer of C₂H₃O₂ from AcOH, held by O–Si bonds, in place of some of the face's NH₂ (AcOH + NH₂* → C₂H₃O₂* + NH₃)", "molecules_in_the_cell": 5, "molecules_per_nm2": 4.3, "height_Å": 2.9, "bonds_to_the_face": {"O–Si": {"for_each_molecule": 1.0, "mean_Å": 1.67}}, "hydrogen_bonds": {"the face's N–H to its O": {"for_each_molecule": 0.6, "mean_Å": 2.16}}, "share_of_the_face_hidden_from_above": 0.73, "widest_opening_from_above_Å": 3.4, "widest_opening_with_one_missing_Å": 3.4, "face's_protons_left_in_the_cell": {"N–H": 5}, "energy_of_adding_the_first_eV": {"r²SCAN+rVV10": -0.74, "rev-vdW-DF2": -0.68, "optB88-vdW": -0.79, "HSE06-D3(BJ)": -0.7, "ωB97M-V": -0.77, "spread": "0.11 eV (15%)"}, "loss_by_heat": {"equation": "C₂H₃O₂* + H* → AcOH", "doubts": ["Some of these results are doubtful; see the notes after them."], "note": "In r²SCAN+rVV10 its top is crossed far faster than this, and the rate is set by the escape of what leaves.", "reaction_energy_with_the_by_product_adsorbed_eV": {"r²SCAN+rVV10": 1.95, "rev-vdW-DF2": 1.85, "optB88-vdW": 1.94, "HSE06-D3(BJ)": 1.97, "ωB97M-V": 2.05, "spread": "0.20 eV (10%)"}, "reaction_energy_with_the_by_product_in_the_gas_eV": {"r²SCAN+rVV10": 4.13, "rev-vdW-DF2": 3.84, "optB88-vdW": 4.05, "HSE06-D3(BJ)": 4.16, "ωB97M-V": 4.24, "spread": "0.40 eV (10%)"}, "vibrations": "calculated", "log10_rate_per_molecule_per_second": {"r²SCAN+rVV10": [-30.1, -20.9, -14.6], "rev-vdW-DF2": [-26.7, -18.1, -12.3], "optB88-vdW": [-29.2, -20.1, -14.0], "HSE06-D3(BJ)": [-30.4, -21.1, -14.9], "ωB97M-V": [-31.4, -21.9, -15.5], "spread": [4.7, 3.8, 3.2]}, "notes_on_the_results": {"doubts": ["One of its bonds parts where no saddle was located, so its saddle is that of another stage.", "Its saddle is very loose, or another motion's.", "The layer is crowded, in that its weakest molecule gains 0.3 eV less than a lone one in r²SCAN+rVV10. Any one molecule's loss can relieve that, so a fast loss may only thin the layer."]}}, "loss_by_H₂": {"equation": "C₂H₃O₂* + H₂ → AcOH + H*", "doubts": ["Some of these results are doubtful; see the notes after them."], "reaction_energy_with_the_by_product_in_the_gas_eV": {"r²SCAN+rVV10": 1.1, "rev-vdW-DF2": 0.97, "optB88-vdW": 1.14, "HSE06-D3(BJ)": 0.94, "ωB97M-V": 1.13, "spread": "0.20 eV (18%)"}, "vibrations": "calculated", "notes_on_the_results": {"doubts": ["The layer is crowded, in that its weakest molecule gains 0.3 eV less than a lone one in r²SCAN+rVV10. Any one molecule's loss can relieve that, so a fast loss may only thin the layer."]}}}}, "precursor_on_a_full_layer": {"Ru(0001)": {"cell": "1.57 nm², with 184 atoms in the slab and its layer, 2×2 k-points and a cutoff of 540 eV", "not_searched": ["The clean face's reaction Ru(EtCp)₂ → Ru(EtCp)* + EtCp* wasn't searched here."], "whole_molecule": {"held_by": "no bond or hydrogen bond, going by distances", "shortest_distances_Å": {"its H to an inhibitor's H": 2.17}, "height_of_its_Ru_above_the_undisturbed_layer's_highest_heavy_atom_Å": 4.9, "bader_charge_of_the_bound_molecule_e": 0.01, "binding_energy_eV": {"r²SCAN+rVV10": -0.53, "rev-vdW-DF2": -0.42, "optB88-vdW": -0.63, "spread": "0.21 eV (40%)"}, "vibrations": "estimated", "desorption": {"log10_rate_constant_per_second": {"r²SCAN+rVV10": ["at once", "at once", "at once"], "rev-vdW-DF2": ["at once", "at once", "at once"], "optB88-vdW": [12.0, "at once", "at once"]}}}}, "Si₃N₄": {"cell": "1.16 nm², with 125 atoms in the slab and its layer, 1×1 k-points and a cutoff of 540 eV", "whole_molecule": {"held_by": "no bond or hydrogen bond, going by distances", "shortest_distances_Å": {"its Ru to the face's H": 2.82}, "height_of_its_Ru_above_the_undisturbed_layer's_highest_heavy_atom_Å": 0.8, "bader_charge_of_the_bound_molecule_e": 0.04, "binding_energy_eV": {"r²SCAN+rVV10": -0.85, "rev-vdW-DF2": -0.68, "optB88-vdW": -1.04, "HSE06-D3(BJ)": -0.81, "ωB97M-V": -0.99, "spread": "0.36 eV (42%)"}, "vibrations": "estimated", "desorption": {"log10_prefactor_per_second_at_250_C": 18.2, "log10_rate_constant_per_second": {"r²SCAN+rVV10": [9.4, 11.1, 12.2], "rev-vdW-DF2": [11.5, 12.8, "at once"], "optB88-vdW": [7.1, 9.3, 10.7], "HSE06-D3(BJ)": [9.9, 11.6, 12.6], "ωB97M-V": [7.7, 9.8, 11.1], "spread": [4.4, 3.5, null]}}}, "fastest_reaction_by_r²SCAN+rVV10_at_250_C": {"equation": "N–H* + Ru(EtCp)₂ → N–Ru(EtCp)* + EtCpH", "sort": "exchange of its EtCp with the face's N–H", "lengths_at_its_top_Å": {"N–H, parting": 1.41, "H–C, forming": 2.57, "Ru–N, forming": 2.14}, "reaction_energy_with_the_by_product_in_the_gas_eV": {"r²SCAN+rVV10": 2.21, "rev-vdW-DF2": 2.21, "optB88-vdW": 1.93, "HSE06-D3(BJ)": 2.25, "ωB97M-V": 2.26, "spread": "0.33 eV (15%)"}, "desorption_barrier_of_the_by_product_eV": {"r²SCAN+rVV10": 0.79, "rev-vdW-DF2": 0.65, "optB88-vdW": 0.87, "HSE06-D3(BJ)": 0.58, "ωB97M-V": 0.79, "spread": "0.29 eV (37%)"}, "vibrations": "estimated", "log10_prefactor_per_second_at_250_C": 13.2}}}, "precursor_on_a_layer_with_one_molecule_missing": {"Ru(0001)": {"cell": "1.57 nm², with 177 atoms in the slab and its layer, 2×2 k-points and a cutoff of 540 eV", "not_searched": ["The clean face's reaction Ru(EtCp)₂ → Ru(EtCp)* + EtCp* wasn't searched here."], "whole_molecule": {"held_by": "no bond or hydrogen bond, going by distances", "shortest_distances_Å": {"its C to an inhibitor's H": 2.59}, "height_of_its_Ru_above_the_undisturbed_layer's_highest_heavy_atom_Å": 3.4, "bader_charge_of_the_bound_molecule_e": 0.01, "binding_energy_eV": {"r²SCAN+rVV10": -0.65, "rev-vdW-DF2": -0.53, "optB88-vdW": -0.81, "spread": "0.28 eV (43%)"}, "vibrations": "estimated", "desorption": {"log10_rate_constant_per_second": {"r²SCAN+rVV10": [11.8, "at once", "at once"], "rev-vdW-DF2": ["at once", "at once", "at once"], "optB88-vdW": [10.0, 11.6, 12.6]}}}, "fastest_reaction_by_r²SCAN+rVV10_at_250_C": {"equation": "Ru(EtCp)₂ → C₁₄H₁₇Ru* + H*, by C–H scission", "doubts": ["Some of these results are doubtful; see the notes after them."], "sort": "scission of one of its C–H bonds", "lengths_at_its_top_Å": {"C–H, parting": 1.65}, "reaction_energy_eV": {"r²SCAN+rVV10": -0.19, "rev-vdW-DF2": 0.27, "optB88-vdW": 0.11, "spread": "0.46 eV (242%)"}, "vibrations": "estimated", "log10_prefactor_per_second_at_250_C": 12.3, "notes_on_the_results": {"doubts": ["By r²SCAN+rVV10 at 250 °C its H could return within a second, so its rate holds only if that H is carried off."]}}}, "Si₃N₄": {"cell": "1.16 nm², with 121 atoms in the slab and its layer, 1×1 k-points and a cutoff of 540 eV", "whole_molecule": {"held_by": "no bond or hydrogen bond, going by distances", "shortest_distances_Å": {"its Ru to an inhibitor's H": 2.85}, "height_of_its_Ru_above_the_undisturbed_layer's_highest_heavy_atom_Å": 1.0, "bader_charge_of_the_bound_molecule_e": 0.04, "binding_energy_eV": {"r²SCAN+rVV10": -0.98, "rev-vdW-DF2": -0.81, "optB88-vdW": -1.15, "HSE06-D3(BJ)": -0.97, "ωB97M-V": -1.12, "spread": "0.34 eV (35%)"}, "vibrations": "estimated", "desorption": {"log10_prefactor_per_second_at_250_C": 18.2, "log10_rate_constant_per_second": {"r²SCAN+rVV10": [7.9, 9.9, 11.2], "rev-vdW-DF2": [9.9, 11.5, 12.6], "optB88-vdW": [5.9, 8.2, 9.8], "HSE06-D3(BJ)": [8.0, 10.0, 11.3], "ωB97M-V": [6.2, 8.5, 10.0], "spread": [4.0, 3.3, 2.8]}}}}}, "comparison": {"about": "These are calculated steps on ideal slabs, and no forecast of whether or where a film grows, even where the methods agree. A rule that we built on such steps called 22 of 50 published cases of selective deposition rightly (44%), where always saying “no selectivity” gets 25. What follows comes from the same states as the rates above. The precursor's uptake is how often an empty site gains it for at least a second. Where the bound molecule stays that long, every collision is assumed to count, less any that a calculated saddle before that state turns back. Otherwise it's the collisions times the chance of its likeliest reaction that leaves its central atom there. It has a range where a product can fall back or carry that atom off, or where the whole molecule, if it ignored its neighbours, would fill most sites but leaves within a second, as the further step that uses that state up takes a second or no time. Where r²SCAN+rVV10 has a by-product leave within that second, its calculated exit is the further step, and gives no range. By our own criterion the inhibitor stays where a lone molecule takes the layer's form within 100 s at 100 Pa, and then can't return to the gas within a second. A form that loses an H to a metal, or an acidic one to a bare metallic nitride's N or a metal's adsorbed O (whose hop to the metal is assumed), stays instead unless it's over 0.2 eV uphill in free energy, with that H adsorbed or gone as H₂ at 0.1 Pa, and always where we lack the H's energy. The layer is then taken to be complete, unless heat removes one of its molecules, or takes one over the top of a scission on a metal (other than a β hydrogen's), within a second, which may only thin it, and the precursor then has no rate. Nor has it where a form that wouldn't last crosses such a top, or loses one of two fragments other than H, sooner than it returns to the gas. Otherwise, where no form stays the surface is taken to be clean, though a few molecules may still break there, and where only another form does, whose layer wasn't calculated, the precursor has no rate. A layer is full by our own cut-off on what a further molecule gains, and a missing molecule's site is as it was before the inhibitor came. Further bonds, cross-links and reactions of a molecule's leftover ligands are left out, and only a few sorts of loss were searched. A form that has given off a by-product is assumed not to return, though on a hydroxylated oxide it might, by taking a neighbouring OH's proton.", "the_inhibitor's_fate": {"Ru(0001)": {"note": "These leave out a possible way of decomposing, which wasn't searched.", "r²SCAN+rVV10": ["stays", "stays", "stays"], "rev-vdW-DF2": ["stays", "stays", "stays"], "optB88-vdW": ["stays", "stays", "stays"]}, "Si₃N₄": {"r²SCAN+rVV10": ["stays", "stays", "stays"], "rev-vdW-DF2": ["stays", "stays", "stays"], "optB88-vdW": ["stays", "stays", "stays"], "HSE06-D3(BJ)": ["stays", "stays", "stays"], "ωB97M-V": ["stays", "stays", "stays"]}}, "log10_of_the_precursor's_uptake_on_Ru(0001)_over_that_on_Si₃N₄": {"without the inhibitor": {"r²SCAN+rVV10": [24.2, 20.6, 18.1], "rev-vdW-DF2": [24.3, 20.7, 18.2], "optB88-vdW": [20.4, 17.5, 15.5], "spread": [3.9, 3.2, 2.7]}}, "at_250_C": {"the inhibitor": "By r²SCAN+rVV10, on Ru(0001) the inhibitor stays, and on Si₃N₄ it stays. On Ru(0001) the layer may decompose far sooner than calculated, by a scission that wasn't searched. The film's own surface is like Ru(0001), so in this model further doses of the inhibitor would fare on the film as they do there.", "without the inhibitor": "By r²SCAN+rVV10, on Ru(0001) the precursor binds by 3.2 eV and stays, and is assumed to be taken up at every collision, which is an upper limit, as any barrier on its way in is left out. On Ru(0001) its bound state already has a bond far longer than in the gas, and so is partly reacted. On Si₃N₄ the precursor is taken up by reacting (N–H* + Ru(EtCp)₂ → N–Ru(EtCp)* + EtCpH), at under 10^-10 s⁻¹. On Si₃N₄ part of that reaction's way has no calculated top, so the rate may be too high. On Si₃N₄ that reaction may have an easier way than the one that is given, so the rate may be too low. Its calculated uptake is at least tenfold faster on Ru(0001) by all 3 methods."}}}